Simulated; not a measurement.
{"formula": "VIrSn", "space_group": "F-43m", "property": "spin–orbit splittings at the band edges", "method": {"name": "r²SCAN with spin–orbit coupling", "program": "dft", "known_error": "In our tests on 11 semiconductors with no atom heavier than tellurium, r²SCAN's split-off energies were typically 5% under the measured ones (in Carrier and Wei, arXiv:cond-mat/0403409), while its gaps are usually too narrow, and its spin splittings have had only one test against measurement (Sakano et al., arXiv:1205.3005)."}, "notes": ["The bands, and so the gap, were made self-consistent with spin–orbit coupling, with no atom moved.", "The remaining notes are on the crystal's structure and ground state.", "In an intermetallic compound, boride, carbide or silicide of a transition metal, the gap in r²SCAN can be too wide as well as too narrow."], "caution": "Some of these results are doubtful; see the notes after them.", "structure": {"cell": {"a": 6.05}, "sites": [["V", "4a", 0, 0, 0], ["Ir", "4c", 0.25, 0.25, 0.25], ["Sn", "4b", 0.5, 0.5, 0.5]], "relaxed_in": "r²SCAN", "starting_structure": "a calculated one from the Alexandria database"}, "values": {"r²SCAN_gap_without_the_coupling_eV": 0.55, "r²SCAN_gap_with_the_coupling_eV": 0.49, "valence_top_at": "L", "conduction_bottom_at": "X", "valence_spin_splitting_meV": 0, "valence_spin_splitting_coefficient_α_eV_Å": 0.07, "conduction_spin_splitting_meV": 0, "conduction_spin_splitting_coefficient_α_eV_Å": "under 0.05"}, "ground_state": {"method": "r²SCAN", "program": "dft", "energy_above_hull_meV_per_atom": 40, "magnetic_order": "none"}, "notes_on_the_results": {"notes": ["r²SCAN's gap with the coupling, 0.49 eV, is well under HSE06's with spin–orbit coupling, 1.17, which can make the spin splittings many times too large.", "Without the coupling, neither edge is a threefold level that lies clear of the other bands, so no split-off energy is given.", "Spins at the valence edge: the band's two branches lie within 1 meV of each other. Near L they part by 2αk, with a linear coefficient α of 0.07 eV Å along [1 1 1] and next to nothing across it. The two branches carry next to no spin.", "Spins at the conduction edge: the band's two branches lie within 1 meV of each other. Near X they have no splitting that is linear in k, or one with a coefficient under 0.05 eV Å. The fit gives about 0.012, which is too small to be resolved here."]}, "run_times": {"this_property": ["r²SCAN+SOC single point with band energies (3 atoms, 7×7×7 k-mesh, with a search for the band edges over many further k-points): 10 s on 4 vCPUs (AMD EPYC)."]}}